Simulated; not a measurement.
{"formula": "IrSe2", "space_group": "Pnma", "property": "orbital make-up of the electronic states", "method": {"name": "r²SCAN, with Löwdin's projections of the states", "program": "our DFT code", "known_error": "In our tests on 61 crystals, our DFT code and VASP agreed within 0.05 eV on a centre and 1 point on a share nine times in ten, but another choice of orbitals often changes a share by 10 to 60% of itself, and typically moves a centre by 0.1 eV, or by 0.3 for an early metal's d and 0.7 for a metal's p."}, "notes": ["Our DFT code projects the states on free atoms' orbitals, made orthogonal by Löwdin's method, and our own script averages over energy, so counts and shares are approximate.", "A shell's centre is the mean energy of the middle 80% of its filled states, over all its element's atoms, and its marks are the means around their 10% and 90% points. Its count includes its share of the bonds, so a formally empty shell has one too.", "Energies are from the valence-band top, and states are counted down to −12 eV, or −17 for Se 4p. A shell may have gaps between its marks, so its centre is a mean and needn't be a level. Weight in a distant band can pull a mark far out, and the centre too.", "The shares of the highest filled and the lowest empty state are means over any states that are degenerate with them. Those within 0.3 eV can differ, since a flatter band nearby can outweigh that state.", "The rest of the states lies in shells that aren't named, such as most elements' outer s, or in no orbital, as between the atoms. Most metals' empty p shells aren't projected on, so their neighbours' counts and shares take in part of that weight.", "These states are calculated without spin–orbit coupling, which would split Ir 5d and Se 4p."], "caution": "The crystal's structure or ground state is in some doubt; see the notes after the results.", "structure": {"cell": {"a": 21.147, "b": 3.762, "c": 5.98}, "sites": [["Ir", "4c", 0.0764, 0.25, 0.0692], ["Ir", "4c", 0.3048, 0.25, 0.057], ["Se", "4c", 0.1223, 0.25, 0.4501], ["Se", "4c", 0.2617, 0.25, 0.6814], ["Se", "4c", 0.3614, 0.25, 0.4264], ["Se", "4c", 0.491, 0.25, 0.7236]], "relaxed_in": "r²SCAN", "starting_structure": "a measured one from the Crystallography Open Database"}, "values": {"filled_shells": {"Ir 5d": {"electrons_per_atom": 7.7, "centre_eV": -3.36, "lower_mark_eV": -6.1, "upper_mark_eV": -1.4}, "Se 4p": {"electrons_per_atom": 4.2, "centre_eV": -4.34, "lower_mark_eV": -7.1, "upper_mark_eV": -1.2}}, "shares_within_0.3_eV_of_the_valence_band_top_percent": {"Se 4p": 68, "Ir 5d": 26, "the rest": 6}, "shares_within_0.3_eV_of_the_conduction_band_bottom_percent": {"Ir 5d": 45, "Se 4p": 40, "the rest": 15}, "shares_of_the_highest_filled_state_percent": {"Se 4p": 75, "Ir 5d": 22, "the rest": 4}, "shares_of_the_lowest_empty_state_percent": {"Ir 5d": 50, "Se 4p": 32, "the rest": 18}}, "ground_state": {"method": "r²SCAN", "program": "our DFT code", "energy_above_hull_meV_per_atom": 0, "magnetic_order": "none"}, "notes_on_the_results": {"notes": ["The remaining notes are on the crystal's structure and ground state.", "Only estimates put some other structures of this formula higher, so one may still be lower. They rest partly on a stored DFT result in VASP's r²SCAN, shifted by a fit to the scale of our DFT code's r²SCAN, and partly on a structure that a learned potential relaxed, and DFT didn't.", "In r²SCAN, a gap as narrow as this crystal's is often half the real one, or less."]}, "run_times": {"this_property": ["Our DFT code, r²SCAN single point with density of states (24 atoms, 120 k-points, 450-point k-mesh for the density of states): 75 s on 16 vCPUs (AMD EPYC)."]}}